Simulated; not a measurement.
{"formula": "Ca3Au3Ga8", "space_group": "C2/m", "property": "Bader charges", "method": {"name": "r²SCAN, with Bader's analysis of the density", "program": "our DFT code", "known_error": "In our tests on over 100 crystals, our DFT code's and VASP's mean charges of an element differed by 0.01 e in the median, and by about 0.3 e at most, in perchlorates, where our DFT code's match a calculation with all the electrons."}, "notes": ["Sites are numbered by element in the order of the structure's list, and are given only where an element's atoms differ by 0.05 e or more.", "A Bader charge is not an oxidation state: in a salt it's usually smaller, and in an alloy it also counts how the atoms share the space.", "Our own script averages the atoms' charges, and gives any maximum of the density on a bond between two like atoms of a non-metal or metalloid to those atoms.", "Electrons between the atoms, as in an electride, count as an atom's unless the density has a maximum there.", "The values leave out spin–orbit coupling."], "structure": {"cell": {"a": 15.949, "b": 4.354, "c": 9.693, "beta": 126.53}, "sites": [["Ca", "2a", 0, 0, 0], ["Ca", "4i", 0.2965, 0, 0.2926], ["Au", "2c", 0, 0, 0.5], ["Au", "4i", 0.3499, 0, 0.9872], ["Ga", "4i", 0.1456, 0, 0.864], ["Ga", "4i", 0.1465, 0, 0.4284], ["Ga", "4i", 0.3404, 0, 0.7107], ["Ga", "4i", 0.497, 0, 0.6834]], "relaxed_in": "r²SCAN", "starting_structure": "a calculated one from the Alexandria database"}, "values": {"mean_charges_e": {"Ca": 1.39, "Au": -1.23, "Ga": -0.06}, "charges_of_unlike_sites_e": {"Au1": -1.08, "Au2": -1.31, "Ga1": 0.16, "Ga2": -0.24, "Ga3": -0.29, "Ga4": 0.13}, "mean_basin_volumes_Å3": {"Ca": 13.6, "Au": 26.6, "Ga": 18.7}}, "ground_state": {"method": "r²SCAN", "program": "our DFT code", "energy_above_hull_meV_per_atom": 44, "magnetic_order": "none"}, "run_times": {"this_property": ["Our DFT code, r²SCAN single point with Bader charges (14 atoms, 375 k-points): 28 s on 16 vCPUs (AMD EPYC)."]}}